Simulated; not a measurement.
{"formula": "K2Ca(CO3)2", "space_group": "R-3m", "property": "relaxed structure and ground state", "method": {"name": "SCAN", "program": "VASP 6.6.1", "in_general": "The crystal is relaxed with density functional theory in VASP, a plane-wave PAW code, using SCAN, a meta-GGA functional, with spin. DFT starts from a learned potential's guess (PET-MAD or PET-OMat) where that lies near the starting structure, and from the starting structure too where the guess goes far. A few collinear magnetic orders are tried wherever a moment survives, and the relaxation keeps the starting symmetry unless such an order lowers it. All this is at 0 K, for perfectly ordered crystals, without zero-point energy, spin–orbit coupling, a Hubbard U or long-range dispersion forces. VASP gives the energies, forces and stresses, and our own optimiser moves the atoms and the cell, with the stress corrected for the finite cutoff."}, "structure": {"cell": {"a": 5.366, "c": 17.87}, "sites": [["K", "6c", 0, 0, 0.2087], ["Ca", "3a", 0, 0, 0], ["C", "6c", 0, 0, 0.4127], ["O", "18h", 0.1383, 0.8617, 0.5869]], "relaxed_in": "SCAN", "starting_structure": "a measured one from the Crystallography Open Database", "before_relaxation": {"space_group": "R-3m", "cell": {"a": 5.382, "c": 18.156}, "sites": [["K", "6c", 0, 0, 0.2093], ["Ca", "3a", 0, 0, 0], ["C", "6c", 0, 0, 0.4117], ["O", "18h", 0.1378, 0.8622, 0.5875]]}}, "values": {"volume_Å3_per_atom": 13.5, "density_g_per_cm3": 2.66, "formation_energy_eV_per_atom": -2.209, "band_gap_eV": 5.08, "least_direct_gap_eV": 5.08, "magnetic_order": "none"}, "measured": ["Measured at an unlisted temperature: a = 5.382 Å and c = 18.156 Å (Effenberger and Langhof, Acta Crystallographica C, 1984; COD 9016684). The relaxed volume is 2.2% smaller. In the measured cell, the relaxed fractional coordinates put every atom within 0.02 Å of its measured place."], "notes_on_the_results": {"notes": ["Relaxed K₂Ca(CO₃)₂: space group R-3m, 11 atoms in the primitive cell, 13.50 Å³ per atom, 2.66 g/cm³", "Neighbours: K has 9 O (6 at 2.81 and 3 at 2.93 Å), 4 C (3 at 3.20 and 1 at 3.65 Å) and 3 K at 3.44 Å [3 more C at 3.86 Å]. Ca has 6 O at 2.31 Å [CaO₆ octahedron, angles 86 to 94°]. C has 3 O at 1.29 Å and 4 K (3 at 3.20 and 1 at 3.65 Å). O has 1 C at 1.29 Å, 1 Ca at 2.31 Å and 3 K (2 at 2.81 and 1 at 2.93 Å). The shortest K–Ca distance is 3.73 Å.", "Formation energy: −2.209 eV per atom, from bcc K (space group Im-3m), fcc Ca (space group Fm-3m), graphite (space group P6_3/mmc) and O₂ molecules.", "Magnetism: no moments survive from a start with parallel spins.", "Band gap (SCAN): 5.08 eV, direct, at Γ."]}, "run_times": {"this_calculation": ["VASP, SCAN single point, 2 runs (11 atoms): 1.9 min (36 k-points, spin-polarised, light settings) and 2.4 min (196 k-points) on 4 vCPUs (AMD EPYC).", "The learned potential PET-OMat, finite-difference Hessian to precondition DFT's relaxation (11 atoms): 12 s on 4 vCPUs (Intel Xeon).", "VASP, SCAN relaxation (11 atoms, 36 k-points, 3 steps): 2.8 min on 4 vCPUs (AMD EPYC).", "VASP, SCAN single point with band energies (11 atoms, 108 k-points, bands at 73 k-points): 7.2 min on 4 vCPUs (AMD EPYC).", "Together these used 58 vCPU-minutes."]}}